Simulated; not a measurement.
{"formula": "CsEuAt3", "space_group": "Cmcm", "property": "Mössbauer parameters", "of": {"nucleus": "151Eu"}, "method": {"name": "r²SCAN+rVV10", "program": "dft", "known_error": "In our tests its isomer shifts missed 26 measured ones by 1.3 mm/s on average, of a range of 14."}, "notes": ["The parameters are for atoms at rest. Velocities are for the γ ray of 21.54 keV. The coupling is eQVzz, for the ground level's tabulated quadrupole moment Q of +903 mb (Stone, IAEA, INDC(NDS)-0833, 2021).", "The isomer shift is against EuF₃, from the density at the nucleus by a straight line that is fitted to the measured shifts of 26 sites. It spreads the shifts of Eu(II) about half as widely again as they are measured. For Eu(III) it has held only in oxides and a fluoride. Beside Cl and Br, r²SCAN left that ion partly divalent, and its shift 4 mm/s too low. We haven't compared this nucleus's calculated couplings with measured ones.", "Spin–orbit coupling is left out, which can move the gradients at and beside Eu and At. In our tests it moved some heavy elements' by next to nothing, and Bi's in Bi₂Se₃ by over half.", "The gradients are those of the magnetic state, whose order, uneven filling of the orbitals or slight distortion can give a site a gradient or an asymmetry that the structure's symmetry forbids.", "The remaining notes are on the crystal's structure and ground state.", "Nearly all the compounds of At from which the hull is built are copies of like elements' compounds, so a missing competing phase is likelier than usual.", "r²SCAN puts Eu's filled 4f levels too high, which narrows the gap of a compound of divalent Eu or closes it, and its volume can be 5% too small. Spin–orbit coupling, left out unless a result names it, is strong in At. In our r²SCAN tests it raised four astatides' formation energies by 0.2 eV per At atom, lowered KAtF₄'s by as much, and narrowed the astatides' gaps by up to 0.9 eV.", "The ground state's two gaps alone don't show whether spin–orbit coupling has inverted the bands.", "The gap in r²SCAN+rVV10 is typically 20 to 30% too narrow, by our tests.", "With spin–orbit coupling a gap in r²SCAN+rVV10 is usually too narrow, unless the bands are inverted, so it needn't be nearer the real one than the gap without.", "r²SCAN+rVV10 can choose the wrong magnetic order, or give one to a crystal that really has none."], "caution": "The crystal's structure or ground state is in some doubt; see the notes after the results.", "structure": {"cell": {"a": 4.844, "b": 15.893, "c": 12.67}, "sites": [["Cs", "4c", 0, 0.2512, 0.25], ["Eu", "4a", 0, 0, 0], ["At", "4c", 0, 0.9447, 0.25], ["At", "8f", 0, 0.3597, 0.5449]], "relaxed_in": "r²SCAN+rVV10", "starting_structure": "a guess, made by putting other elements into another crystal's structure, with its cell estimated from like compounds, by learned potentials and a fit to DFT's volumes"}, "values": {"sites": {"Eu": {"isomer_shift_mm_per_s": -13.5, "quadrupole_coupling_mm_per_s": 2.19, "Vzz_1e21_V_per_m2": 1.74, "asymmetry": 0.3, "Vzz_axis": "at 83° to its shortest bond (to At)"}}}, "ground_state": {"method": "r²SCAN+rVV10", "program": "dft", "energy_above_hull_meV_per_atom": 0, "magnetic_order": "antiferromagnetic", "kind_of_order_is_decided_in_this_method": false}, "notes_on_the_results": {"notes": ["No hyperfine field is given, since in our tests at Eu and Gd its contact part was 3 to 8 times the whole measured field.", "The remaining notes are on the crystal's structure and ground state.", "The magnetic order is undecided, since the lowest states are too close to rank with confidence.", "The gap depends on the order: in r²SCAN+rVV10 and on the same k-points, another state, with a net moment of 7.0 μB per formula unit, has a gap that is 0.09 eV narrower."]}, "run_times": {"this_property": ["r²SCAN+rVV10 single point with electric field gradients (10 atoms, 96 k-points, spin-polarised): 69 s on 16 vCPUs (Intel Xeon)."]}}